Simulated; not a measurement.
{"formula": "Sr4Pd4Al", "space_group": "P4_2/n", "property": "relaxed structure and formation energy", "method": {"name": "r²SCAN", "program": "dft", "known_error": "On alloys and other crystals with few anions or none in our tests, it missed measured formation enthalpies by 0.05 eV per atom and volumes by 1.5% on average. Its competing phases and elements may have used any of our builds. Put on one zero, their energies agreed within 0.13 meV per atom in nine of ten, but about one magnetic run in fifty ended in another state."}, "notes": ["A learned potential took the relaxation's first steps, and DFT finished it. No distortion of lower symmetry was looked for, except any that an order of spins or orbitals brings, so the crystal may be unstable against one.", "The hull is built from a list of measured and predicted phases of these elements, in the same method. Most of those were relaxed by a learned potential and then loosely by DFT, which in a few left the potential's cell as it was.", "In our tests the cohesive energies of 22 transition metals missed by 0.4 eV per atom on average, and a compound carries its elements' errors in proportion.", "The states at the Fermi level are averaged over about 0.1 eV.", "The formation energy is relative to fcc Sr (ferromagnetic in r²SCAN, unlike the real metal; the moments lower that metal by about 8 meV per Sr atom), fcc Pd (ferromagnetic in r²SCAN, unlike the real metal; the moments lower that metal by about 10 meV per Pd atom) and fcc Al.", "Our list of phases has no other structure of this formula, so none was compared."], "values": {"formation_energy_eV_per_atom": -0.58, "energy_above_hull_meV_per_atom": 74, "cohesive_energy_eV_per_atom": 3.6, "band_gap_eV": 0.0, "states_at_fermi_level_per_eV_per_atom": 0.51, "unenhanced_sommerfeld_coefficient_mJ_per_K2_per_mol_of_atoms": 1.2, "density_g_per_cm3": 5.47, "volume_Å3_per_atom": 27.09, "magnetic_order": "none", "dimensions_of_bonding": 3, "is_polar": false, "nearest_neighbours_Å": {"Pd–Al": 2.42, "Sr–Pd": 3.11}, "neighbours": {"Sr": "6 Pd at 3.11 to 3.51 Å, 1 Al at 3.45 Å and 8 Sr at 3.64 to 4.17 Å [1 more Pd at 4.11 Å]", "Pd": "1 Al at 2.42 Å, 1 Pd at 2.72 Å (Al–Pd–Pd 134°) and 6 Sr at 3.11 to 3.51 Å", "Al": "4 Pd at 2.42 Å and 4 Sr at 3.45 Å"}, "lowest_mixture_of_other_formulas": [{"formula": "Sr2Pd2Al", "space_group": "C2/c", "share_of_atoms": 0.556, "formation_energy_eV_per_atom": -0.692, "structure_is_by_analogy": true}, {"formula": "SrPd", "space_group": "Cmcm", "share_of_atoms": 0.444, "formation_energy_eV_per_atom": -0.606, "structure_is_from": "the Materials Project"}], "energy_above_that_mixture_meV_per_atom": 74}, "structure": {"origin_choice": 2, "cell": {"a": 8.908, "c": 6.146}, "sites": [["Sr", "8g", 0.0364, 0.6849, 0.1151], ["Pd", "8g", 0.0267, 0.3687, 0.3931], ["Al", "2a", 0.25, 0.25, 0.25]], "relaxed_in": "r²SCAN", "before_relaxation": {"source": "a calculated one from the Alexandria database", "space_group": "P4_2/n", "origin_choice": 2, "cell": {"a": 8.966, "c": 6.189}, "sites": [["Sr", "8g", 0.0369, 0.685, 0.115], ["Pd", "8g", 0.0255, 0.3672, 0.3928], ["Al", "2a", 0.25, 0.25, 0.25]]}}, "notes_on_the_results": {"notes": ["The Sr₂Pd₂Al in the mixture lies 5 meV per atom below a measured form, which is in space group Fdd2 (COD 1561386).", "No lower state came from starting with parallel spins."]}, "run_times": {"relaxation_and_ground_state": ["The learned potential PET-MAD, first guess at the structure, which DFT may not use (18 atoms): 10 s on 4 vCPUs (Intel Xeon).", "r²SCAN single point, 2 runs (18 atoms): 29 s (24 k-points, spin-polarised) and 47 s (72 k-points, light settings) on 4 vCPUs (Intel Xeon).", "r²SCAN single point, 3 runs (18 atoms): from 15 s (72 k-points, spin-polarised, light settings) to 25 s (180 k-points) on 16 vCPUs (Intel Xeon), summing to 62 s.", "r²SCAN relaxation (18 atoms, 72 k-points, 4 steps): 13 s on 16 vCPUs (Intel Xeon).", "r²SCAN single point with band energies (18 atoms, 128 k-points, bands at 71 k-points): 45 s on 16 vCPUs (Intel Xeon).", "Together these used 38 vCPU-minutes."]}}